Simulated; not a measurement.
{"formula": "ScRuRhSb", "space_group": "F-43m", "property": "orbital make-up of the electronic states", "method": {"name": "r²SCAN, with Löwdin's projections of the states", "program": "our DFT code", "known_error": "In our tests on 61 crystals, our DFT code and VASP agreed within 0.05 eV on a centre and 1 point on a share nine times in ten, but another choice of orbitals often changes a share by 10 to 60% of itself, and typically moves a centre by 0.1 eV, or by 0.3 for an early metal's d and 0.7 for a metal's p."}, "notes": ["Our DFT code projects the states on free atoms' orbitals, made orthogonal by Löwdin's method, and our own script averages over energy, so counts and shares are approximate.", "A shell's centre is the mean energy of the middle 80% of its filled states, over all its element's atoms, and its marks are the means around their 10% and 90% points. Its count includes its share of the bonds, so a formally empty shell has one too.", "Energies are from the Fermi level, and states are counted down to −12 eV, or −17 for Sc 3d, Sb 5s and Sb 5p. A shell may have gaps between its marks, so its centre is a mean and needn't be a level. Weight in a distant band can pull a mark far out, and the centre too.", "Densities of states are of both spins, and are converged to about 5%, except beside narrow peaks and in dips. Those at the Fermi level are averaged over about 0.1 eV, so beside a steep edge they take in its tail.", "The rest of the states lies in shells that aren't named, such as most elements' outer s, or in no orbital, as between the atoms. Most metals' empty p shells aren't projected on, so their neighbours' counts and shares take in part of that weight.", "The d shell of Sc is wide enough to take in part of the neighbours' states, so its weight in the filled states and at the Fermi level can be too high.", "These states are calculated without spin–orbit coupling, which would split Sb 5p.", "The remaining notes are on the crystal's structure and ground state.", "The magnetic orders were compared without spin–orbit coupling, which is strong on Ru, and can change which is lowest.", "r²SCAN can give a metal moments that are too large, or that the real one lacks, and can choose the wrong order."], "values": {"filled_shells": {"Sc 3d": {"electrons_per_atom": 1.9, "centre_eV": -2.95, "lower_mark_eV": -6.4, "upper_mark_eV": -1.0}, "Ru 4d": {"electrons_per_atom": 7.6, "centre_eV": -2.53, "lower_mark_eV": -5.0, "upper_mark_eV": -1.2}, "Rh 4d": {"electrons_per_atom": 8.5, "centre_eV": -3.2, "lower_mark_eV": -5.2, "upper_mark_eV": -1.6}, "Sb 5s": {"electrons_per_atom": 1.4, "centre_eV": -11.26, "lower_mark_eV": -11.8, "upper_mark_eV": -7.3}, "Sb 5p": {"electrons_per_atom": 3.3, "centre_eV": -5.08, "lower_mark_eV": -6.5, "upper_mark_eV": -1.9}}, "states_at_the_fermi_level_per_eV_per_atom": 0.39, "mean_states_per_eV_per_atom_in_ranges_from_the_fermi_level": {"−1.5 to 0 eV": 0.39, "−0.3 to 0 eV": 0.54, "0 to 0.3 eV": 0.32, "0 to 1.5 eV": 0.56}, "shares_at_the_fermi_level_percent": {"Ru 4d": 34, "Rh 4d": 24, "Sb 5p": 18, "Sc 3d": 14, "Sb 5s": 2, "the rest": 8}, "states_at_the_fermi_level_per_eV_per_atom_of_its_element": {"Sc 3d": 0.22, "Ru 4d": 0.54, "Rh 4d": 0.37, "Sb 5s": 0.034, "Sb 5p": 0.27}}, "structure": {"cell": {"a": 6.395}, "sites": [["Sc", "4a", 0, 0, 0], ["Ru", "4c", 0.25, 0.25, 0.25], ["Rh", "4d", 0.75, 0.75, 0.75], ["Sb", "4b", 0.5, 0.5, 0.5]], "relaxed_in": "r²SCAN", "starting_structure": "a calculated one from the Alexandria database"}, "ground_state": {"method": "r²SCAN", "program": "our DFT code", "energy_above_hull_meV_per_atom": 87, "magnetic_order": "ferromagnetic"}, "notes_on_the_results": {"notes": ["Within 1.5 eV of the Fermi level the density of states, per eV and atom and averaged over about 0.1 eV, is highest (1.18) at the lower end of that range. Within 1.5 eV of the Fermi level it is lowest (0.10) at −0.80 eV."]}, "run_times": {"this_property": ["Our DFT code, r²SCAN single point with density of states (4 atoms, 10×10×10 k-mesh, 18×18×18 k-mesh for the density of states, spin-polarised): 41 s on 4 vCPUs (AMD EPYC)."]}}